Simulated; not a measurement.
{"formula": "La2PdInO6", "space_group": "P2_1/c", "property": "vacancy", "of": {"defect": "In vacancy", "charge": 0}, "method": {"name": "r²SCAN supercell, relaxed in a fixed cell", "program": "dft", "known_error": "In 25 pure metals the vacancy's energy was 0.3 eV from the measured one on average and up to 1.1 eV off, and five vacancies other than O's in compounds with a gap were 0.2 to 1.1 eV too low; no alloy or metallic compound was checked, and of magnetic compounds only two oxides, whose O vacancies were 0.3 and 0.9 eV too high."}, "notes": ["It is in an antiferromagnetic supercell of 80 atoms that repeats every 11.3 Å.", "In the compound the chemical potential of In is at most its element's, and wherever it is lower, the vacancy costs less by as much.", "Only the neutral defect was calculated, though in a crystal with a gap a charged one may cost less.", "The remaining notes are on the crystal's structure and ground state.", "r²SCAN can choose the wrong magnetic order, or give one to a crystal that really has none."], "caution": "Some of these results are doubtful; see the notes after them.", "values": {"formation_energy_with_its_atom_put_in_its_element_eV": 2.45, "the_same_with_no_atom_moved_eV": 5.92, "element_as": "tetragonal In (space group I4/mmm)", "change_of_net_moment_muB": 3.0}, "structure": {"cell": {"a": 5.65, "b": 6.06, "c": 9.756, "beta": 125.12}, "sites": [["La", "4e", 0.2324, 0.0683, 0.7511], ["Pd", "2a", 0, 0, 0], ["In", "2d", 0.5, 0, 0.5], ["O", "4e", 0.1397, 0.1851, 0.4418], ["O", "4e", 0.2497, 0.6895, 0.4495], ["O", "4e", 0.35, 0.0374, 0.2411]], "relaxed_in": "r²SCAN", "starting_structure": "a calculated one from the Alexandria database"}, "ground_state": {"method": "r²SCAN", "program": "dft", "energy_above_hull_meV_per_atom": 61, "magnetic_order": "antiferromagnetic"}, "notes_on_the_results": {"notes": ["Those differ slightly, which adds to the error of any difference between the runs, and can by itself fail a check.", "A magnetic order or a slight distortion makes its In atoms unlike, and this is the cheapest that was calculated.", "Relaxing moves the nearest atoms: 6 O by between 0.01 Å inwards and 0.32 Å outwards.", "The crystal's gap in r²SCAN is 0.67 eV, and the vacancy leaves no level deep in it, and no free electrons or holes.", "A learned potential (PET-OMat) gave DFT its first guesses, and found no other low minimum by pushing the atoms around this vacancy. 14 further starting structures for DFT had a new bond between two of the vacancy's anions, or one anion moved into the empty site. One of the second kind gave the lowest form. Also relaxed: another In from a starting structure with an anion in the empty site, 0.02 eV higher (its largest move is O's 0.36 Å); In from its first guess, 0.18 eV higher (its largest move is O's 0.36 Å and its highest filled level lies about 0.4 eV above the valence band); another In from its first guess, 0.19 eV higher (its largest move is O's 0.35 Å and its highest filled level lies about 0.4 eV above the valence band); In from a starting structure with an anion in the empty site, 0.23 eV higher; another In from a starting structure with an anion in the empty site, 0.24 eV higher; another In from a starting structure with bonded anions, 2.19 eV higher; In from a starting structure with bonded anions, 2.35 eV higher; another In from a starting structure with bonded anions, 2.37 eV higher; In from a starting structure with bonded anions, 2.47 eV higher; another In from a starting structure with bonded anions, 2.49 eV higher; In from a starting structure with bonded anions, 2.62 eV higher; another In from a starting structure with bonded anions, 2.62 eV higher; and 1 more.", "The remaining notes are on the crystal's structure and ground state.", "Without a U, the gap in r²SCAN of a compound with moments on an open d shell can be several times too narrow."]}, "run_times": {"this_property": ["The learned potential PET-OMat, relaxations of a supercell with a vacancy (79 atoms, 2 defect positions): 54 s on 16 vCPUs (Intel Xeon).", "r²SCAN relaxation in a fixed cell, 16 runs (79 atoms, 12 k-points, spin-polarised): from 88 s (6 steps) to 6.4 min (21 steps) on 16 vCPUs, summing to 64 min.", "r²SCAN single point, 15 runs (spin-polarised): from 14 s (40 atoms, 24 k-points) to 3.6 min (79 atoms, 48 k-points) on 16 vCPUs (AMD EPYC), summing to 17 min.", "r²SCAN relaxation in a fixed cell (79 atoms, 12 k-points, spin-polarised, 15 steps): 61 min on 16 vCPUs (AMD EPYC).", "r²SCAN relaxation in a fixed cell, 2 runs (12 k-points, spin-polarised): 30 min (80 atoms, 6 steps) and 87 min (79 atoms, 17 steps) on 32 vCPUs (AMD EPYC).", "r²SCAN relaxation in a fixed cell, with its SCF unconverged, 2 runs (12 k-points, spin-polarised): 13 min (79 atoms) and 20 min (80 atoms) on 16 vCPUs (AMD EPYC).", "Together these used 110 vCPU-hours.", "Its runs, timed or not, include those on the perfect crystal, but not any shared ones behind its element's energy."]}}